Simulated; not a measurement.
{"material": "amorphous SiO₂/largely crystalline HfO₂ with an oxide layer of 75% Y and 25% Eu", "family": "dipole layers between amorphous silica and largely crystalline hafnia", "design": {"dopant": "Y", "codopant": "Eu", "share": 25}, "added_cations_1e14_per_cm2": {"Eu": 1.81, "Y": 5.44}, "method": "Learned potentials made this structure. NEP89 quenched the two films, and PET-MAD relaxed them, and then, with every mass set to 25 u, melted the middle of the stack at 5000 K, held it at 3200 K for 4.5 ps, cooled it to 1400 K in 9 ps and then to 100 K, and relaxed it. r²SCAN in VASP at 420 eV (PAW, Γ point, dipole correction) then relaxed it for up to 12 steps, towards 0.12 eV/Å. Atoms tagged 0 stayed where the potentials put them, and those tagged 2 moved as one body. A threshold shift is the vacuum step of a blank, which is the same stack with a layer of HfO₂, less this stack's. The learned potential is poor for open 4f shells, so it melted Y in place of Eu, and only the DFT relaxation tells the two apart. There Eu is trivalent, with its 4f electrons held in the core, so their levels are left out of the gap. Our DFT code has no PAW file of Eu, Gd or Yb with 4f in the core, so VASP calculated these cells. The undoped ones are our DFT code's.", "check_against_measurements": "This method missed its check: for six elements, differences between mean shifts were 0.32 V off, where 0.25 was allowed and predicting no change gives 0.44. That supports a large change's direction, and not its size. The other quantities are unchecked. No measured shift was compared for Eu. Measured with Y alone, in other stacks: −0.14 V for 0.1 nm of its oxide, and −0.22 V for 0.7 nm (Zheng et al., IEEE Transactions on Electron Devices, 2022).", "limits": "There is no silicon channel, gate metal or fixed charge, and the layer was put at the interface by hand. The potentials have no explicit long-range electrostatics. PET-MAD's energies favour large dipoles more than r²SCAN's do, so it probably exaggerates differences between layers. The slab's free faces can set its gap. The melt's height is fixed by an assumed volume for each oxide, which the added thickness mostly repeats.", "note": "This is one small glass. Its step scatters from glass to glass by 0.6 to 1.2 V, depending on the layer, so only the mean of many is a prediction. A state's shares are of its weight inside VASP's PAW spheres, and another division would give other shares.", "zero_of_the_shifts": "The blank only adds HfO₂ to HfO₂, which should shift nothing, yet its vacuum step lies 0.26 ± 0.05 V from that of the stack with no layer, for an unknown cause. So the zero of these shifts is unsure by about that much, and those from the blank were mostly more negative than the measured ones.", "threshold_shift_of_all_cells_V": {"mean": -0.601, "standard_error": 0.073, "cells": 128, "mean_from_the_stack_with_no_layer": -0.336}, "r2SCAN": {"vacuum_step_hafnia_less_silica_eV": -1.959, "slab_gap_eV": 3.483, "highest_filled_state_shares": {"O": 0.92, "Si": 0.01, "Hf": 0.0, "Y": 0.06, "Eu": 0.0}, "lowest_empty_state_shares": {"O": 0.14, "Si": 0.0, "Hf": 0.86, "Y": 0.0, "Eu": 0.0}, "threshold_shift_V": 0.564, "largest_force_left_eV_per_angstrom": 0.077, "dopants": {"Eu": {"effective_coordination_number": 5.11, "oxygen_bond_angstrom": 2.306, "share_of_its_oxygens_on_Si": 0.18, "share_of_its_oxygens_on_Hf": 0.82}, "Y": {"effective_coordination_number": 4.73, "oxygen_bond_angstrom": 2.246, "share_of_its_oxygens_on_Si": 0.48, "share_of_its_oxygens_on_Hf": 0.52}}, "Si_O_Si_bridges": 40, "oxygens_on_one_Si": 16, "O_O_bonds": 0}, "structure_from_the_learned_potentials": {"cell_angstrom": [10.5, 10.5, 29.0], "elements": "O O Si O Si O O O O O Si Si O O O O O O O Si O O Si O O O O O Si O O O O Si O Si O Si O O Si O O O Si O O O Si O Si Si Si Si Si O O O O O O O O O Si Si Si Si O Si O Si O O O Hf O O O O O O O Hf Hf O O O O O Hf Hf O O O O O O Hf Hf O O Hf O Hf O O Hf Hf O Hf Hf O O Hf O Hf O O Hf O O O O O O Hf O Hf O O Hf O O O Hf O Hf Hf O O Hf Hf O O Y O O O O O Y Eu Y Y O O Y Eu O O O Y O", "tags": "11101100100001111100010011001010101110101001101101000000001100000111111121221212111222211121221111211111122112211222122221212222112211121122211211111111111111111111", "positions_angstrom": [[10.319, 0.948, 12.259], [10.087, 3.9, 8.943], [1.29, 0.682, 9.182], [2.556, 7.418, 8.579], [1.007, 1.922, 11.89], [2.005, 2.072, 13.211], [2.048, 0.667, 7.752], [3.734, 3.728, 5.818], [1.311, 9.635, 9.663], [0.396, 8.59, 7.534], [4.088, 7.032, 8.228], [5.14, 9.681, 6.699], [4.251, 5.845, 7.141], [4.508, 9.857, 10.726], [5.031, 7.755, 12.204], [6.921, 3.344, 12.423], [0.386, 7.269, 9.941], [2.014, 4.895, 9.605], [7.866, 5.01, 7.429], [4.957, 4.532, 6.502], [5.914, 10.472, 7.901], [10.322, 1.284, 8.854], [1.022, 4.642, 8.392], [4.654, 8.32, 7.438], [8.183, 10.395, 9.385], [6.614, 8.668, 10.078], [7.579, 8.41, 7.73], [7.849, 2.363, 8.168], [5.238, 1.979, 16.662], [9.134, 9.117, 5.657], [5.862, 1.406, 18.16], [1.551, 3.405, 7.48], [6.985, 4.172, 9.834], [1.189, 8.236, 8.882], [6.456, 0.081, 12.426], [0.651, 7.118, 11.531], [1.27, 8.407, 12.304], [7.139, 3.821, 8.248], [3.31, 3.845, 11.696], [9.204, 5.132, 5.286], [1.946, 4.507, 11.187], [6.347, 9.361, 5.624], [3.873, 10.435, 6.026], [3.98, 9.594, 14.282], [4.626, 7.528, 16.474], [7.524, 7.031, 5.543], [9.803, 6.869, 12.39], [1.826, 1.478, 10.5], [2.306, 0.413, 6.168], [1.466, 8.366, 14.804], [7.704, 5.474, 5.88], [7.001, 9.549, 8.724], [0.225, 5.644, 5.674], [2.143, 3.384, 5.938], [7.676, 8.526, 6.104], [5.615, 3.677, 7.719], [6.231, 4.824, 5.474], [2.024, 1.841, 5.435], [4.701, 7.055, 9.723], [8.6, 2.334, 10.623], [0.423, 7.21, 5.218], [0.58, 5.734, 7.267], [1.295, 9.807, 5.502], [1.266, 4.502, 5.109], [0.193, 8.676, 5.942], [5.179, 8.299, 10.717], [7.058, 2.949, 10.901], [9.268, 2.465, 9.094], [6.039, 1.715, 10.491], [3.49, 2.759, 12.924], [4.286, 1.477, 12.381], [5.266, 0.628, 11.46], [9.207, 6.853, 22.056], [0.459, 3.369, 20.103], [7.458, 9.606, 23.83], [5.71, 8.317, 23.45], [4.072, 3.322, 19.643], [2.212, 4.333, 21.866], [3.729, 8.67, 19.664], [3.962, 1.923, 23.889], [1.997, 3.515, 18.152], [9.318, 3.854, 18.174], [7.38, 9.927, 16.374], [9.214, 3.074, 23.454], [0.459, 0.489, 22.356], [5.716, 4.325, 21.87], [0.463, 1.923, 23.883], [3.87, 1.133, 16.764], [2.255, 0.564, 18.63], [9.128, 1.323, 18.136], [9.208, 8.318, 23.449], [0.314, 10.335, 18.378], [3.955, 9.607, 23.824], [7.459, 7.165, 23.877], [0.651, 8.69, 19.858], [9.71, 6.61, 18.216], [2.063, 6.328, 18.271], [0.374, 5.047, 16.489], [7.459, 5.734, 22.35], [7.527, 10.434, 18.175], [7.462, 0.973, 20.255], [4.122, 0.902, 20.296], [2.197, 2.247, 19.783], [3.999, 6.139, 20.224], [1.187, 7.098, 16.413], [3.957, 7.167, 23.876], [3.96, 4.362, 23.822], [2.192, 7.48, 19.963], [10.11, 8.27, 13.77], [0.455, 9.608, 23.821], [3.958, 5.736, 22.35], [9.372, 7.617, 19.883], [5.179, 6.733, 17.861], [7.464, 1.921, 23.891], [3.96, 0.489, 22.362], [0.461, 4.364, 23.818], [5.539, 7.516, 19.784], [5.713, 9.576, 21.872], [2.21, 6.855, 22.052], [5.714, 3.071, 23.457], [2.212, 1.603, 22.068], [0.326, 0.918, 20.188], [5.709, 6.849, 22.06], [0.574, 0.815, 16.477], [2.207, 9.579, 21.866], [9.212, 4.328, 21.867], [2.212, 3.075, 23.452], [5.713, 1.6, 22.075], [0.497, 4.862, 18.653], [4.181, 3.5, 14.134], [9.21, 1.604, 22.07], [7.461, 0.486, 22.363], [0.451, 6.139, 20.323], [9.005, 9.224, 18.726], [7.366, 3.539, 19.882], [2.208, 8.319, 23.446], [7.433, 6.899, 20.146], [5.815, 2.428, 20.108], [0.459, 5.738, 22.344], [7.464, 4.362, 23.825], [9.204, 9.578, 21.87], [9.097, 2.497, 19.867], [4.203, 10.332, 18.535], [0.46, 7.168, 23.872], [0.706, 3.526, 11.554], [3.849, 4.81, 18.076], [6.028, 9.29, 18.943], [4.065, 8.995, 16.957], [6.103, 1.542, 15.37], [3.28, 6.722, 15.88], [5.217, 3.595, 16.779], [9.934, 2.682, 16.398], [8.678, 5.706, 16.51], [6.32, 9.642, 14.491], [8.475, 0.064, 11.491], [8.303, 3.865, 15.464], [5.775, 7.558, 15.358], [6.328, 3.489, 14.426], [2.436, 10.239, 15.726], [1.265, 8.84, 17.33], [8.556, 9.37, 13.48], [1.778, 5.967, 11.902], [3.292, 7.808, 13.467], [9.768, 7.218, 15.431]]}, "structure_after_r2SCAN": {"cell_angstrom": [10.5, 10.5, 29.0], "elements": "O O Si O Si O O O O O Si Si O O O O O O O Si O O Si O O O O O Si O O O O Si O Si O Si O O Si O O O Si O O O Si O Si Si Si Si Si O O O O O O O O O Si Si Si Si O Si O Si O O O Hf O O O O O O O Hf Hf O O O O O Hf Hf O O O O O O Hf Hf O O Hf O Hf O O Hf Hf O Hf Hf O O Hf O Hf O O Hf O O O O O O Hf O Hf O O Hf O O O Hf O Hf Hf O O Hf Hf O O Y O O O O O Y Eu Y Y O O Y Eu O O O Y O", "tags": "11101100100001111100010011001010101110101001101101000000001100000111111121221212111222211121221111211111122112211222122221212222112211121122211211111111111111111111", "positions_angstrom": [[10.398, 0.881, 12.19], [10.091, 3.894, 8.945], [1.312, 0.679, 9.185], [2.556, 7.418, 8.579], [1.071, 1.89, 11.866], [2.051, 2.044, 13.208], [2.048, 0.667, 7.752], [3.734, 3.728, 5.818], [1.334, 9.633, 9.668], [0.396, 8.59, 7.534], [4.088, 7.032, 8.228], [5.14, 9.681, 6.699], [4.251, 5.845, 7.141], [4.521, 9.829, 10.781], [5.03, 7.681, 12.2], [6.938, 3.338, 12.421], [0.384, 7.282, 9.952], [2.002, 4.889, 9.62], [7.866, 5.01, 7.429], [4.957, 4.532, 6.502], [5.914, 10.472, 7.901], [10.336, 1.278, 8.895], [1.022, 4.642, 8.392], [4.654, 8.32, 7.438], [8.187, 10.392, 9.385], [6.607, 8.663, 10.069], [7.579, 8.41, 7.73], [7.849, 2.363, 8.168], [5.346, 2.144, 16.69], [9.134, 9.117, 5.657], [5.988, 1.583, 18.177], [1.551, 3.405, 7.48], [6.996, 4.169, 9.836], [1.189, 8.236, 8.882], [6.499, 0.074, 12.427], [0.632, 7.142, 11.546], [1.307, 8.415, 12.308], [7.139, 3.821, 8.248], [3.303, 3.867, 11.727], [9.204, 5.132, 5.286], [1.928, 4.507, 11.204], [6.347, 9.361, 5.624], [3.873, 10.435, 6.026], [4.082, 9.686, 14.281], [4.708, 7.699, 16.497], [7.524, 7.031, 5.543], [9.764, 6.994, 12.4], [1.9, 1.485, 10.477], [2.306, 0.413, 6.168], [1.496, 8.497, 14.82], [7.704, 5.474, 5.88], [7.001, 9.549, 8.724], [0.225, 5.644, 5.674], [2.143, 3.384, 5.938], [7.676, 8.526, 6.104], [5.615, 3.677, 7.719], [6.231, 4.824, 5.474], [2.024, 1.841, 5.435], [4.705, 7.043, 9.717], [8.607, 2.327, 10.625], [0.423, 7.21, 5.218], [0.58, 5.734, 7.267], [1.295, 9.807, 5.502], [1.266, 4.502, 5.109], [0.193, 8.676, 5.942], [5.191, 8.266, 10.728], [7.069, 2.94, 10.896], [9.274, 2.461, 9.094], [6.056, 1.7, 10.489], [3.528, 2.764, 12.93], [4.324, 1.495, 12.37], [5.298, 0.615, 11.472], [9.308, 7.095, 22.051], [0.566, 3.542, 20.119], [7.559, 9.847, 23.825], [5.811, 8.558, 23.445], [4.173, 3.502, 19.646], [2.313, 4.575, 21.861], [3.822, 8.847, 19.675], [4.063, 2.165, 23.884], [2.088, 3.671, 18.174], [9.398, 4.05, 18.225], [7.467, 10.09, 16.44], [9.315, 3.316, 23.449], [0.56, 0.731, 22.35], [5.817, 4.566, 21.864], [0.564, 2.165, 23.878], [3.975, 1.31, 16.829], [2.35, 0.705, 18.66], [9.219, 1.506, 18.185], [9.309, 8.559, 23.443], [0.408, 10.506, 18.405], [4.056, 9.849, 23.819], [7.56, 7.407, 23.872], [0.75, 8.854, 19.892], [9.87, 6.807, 18.205], [2.152, 6.481, 18.278], [0.454, 5.182, 16.53], [7.56, 5.976, 22.345], [7.634, 10.619, 18.223], [7.559, 1.168, 20.278], [4.226, 1.1, 20.3], [2.295, 2.409, 19.778], [4.083, 6.345, 20.239], [1.213, 7.248, 16.441], [4.058, 7.409, 23.871], [4.06, 4.604, 23.817], [2.292, 7.646, 19.948], [10.156, 8.362, 13.786], [0.556, 9.85, 23.816], [4.059, 5.978, 22.345], [9.49, 7.794, 19.877], [5.26, 6.909, 17.89], [7.565, 2.163, 23.886], [4.061, 0.731, 22.357], [0.562, 4.606, 23.812], [5.632, 7.705, 19.786], [5.814, 9.817, 21.866], [2.311, 7.097, 22.047], [5.815, 3.313, 23.452], [2.313, 1.845, 22.063], [0.43, 1.104, 20.204], [5.81, 7.091, 22.055], [0.626, 0.996, 16.54], [2.308, 9.821, 21.861], [9.313, 4.57, 21.862], [2.314, 3.317, 23.447], [5.814, 1.842, 22.07], [0.597, 5.025, 18.666], [4.222, 3.482, 14.157], [9.311, 1.846, 22.065], [7.562, 0.728, 22.358], [0.556, 6.314, 20.327], [9.105, 9.399, 18.76], [7.466, 3.712, 19.908], [2.31, 8.561, 23.44], [7.535, 7.084, 20.134], [5.913, 2.61, 20.099], [0.56, 5.98, 22.339], [7.565, 4.603, 23.82], [9.305, 9.82, 21.864], [9.199, 2.684, 19.885], [4.305, 10.5, 18.561], [0.561, 7.41, 23.867], [0.717, 3.485, 11.567], [3.932, 4.978, 18.075], [6.128, 9.472, 18.976], [4.177, 9.176, 16.983], [6.187, 1.687, 15.387], [3.356, 6.909, 15.912], [5.316, 3.763, 16.794], [10.028, 2.89, 16.423], [8.618, 5.876, 16.589], [6.422, 9.786, 14.556], [8.515, 0.064, 11.474], [8.343, 3.999, 15.505], [5.903, 7.7, 15.426], [6.393, 3.623, 14.408], [2.505, 10.425, 15.723], [1.325, 8.988, 17.355], [8.619, 9.484, 13.555], [1.699, 5.947, 11.928], [3.32, 7.94, 13.465], [9.831, 7.31, 15.437]]}, "run_times": ["melt and quench of 2 cells with the learned potential PET-MAD, 64 runs (164 atoms): 2,312 to 5,777 s each on 4 vCPUs (AMD EPYC, Intel Xeon).", "r²SCAN relaxation in VASP, 128 runs (164 atoms): 1,114 to 4,416 s each on 16 vCPUs (AMD EPYC, Intel Xeon).", "HSE06 single point in VASP, 4 runs (164 atoms): 1,417 to 2,151 s each on 16 vCPUs (AMD EPYC)."]}